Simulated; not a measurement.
{"formula": "RbCuAl(PO4)2", "space_group": "P2_1/c", "property": "Bader charges", "method": {"name": "r²SCAN+U (U = 3 eV on Cu), with Bader's analysis of the density", "program": "our DFT code", "known_error": "In our tests on over 100 crystals, our DFT code's and VASP's mean charges of an element differed by 0.01 e in the median, and by about 0.3 e at most, in perchlorates, where our DFT code's match a calculation with all the electrons."}, "notes": ["Sites are numbered by element in the order of the structure's list, and are given only where an element's atoms differ by 0.05 e or more.", "A Bader charge is not an oxidation state: in a salt it's usually smaller, and in an alloy it also counts how the atoms share the space.", "Our own script averages the atoms' charges, and gives any maximum of the density on a bond between two like atoms of a non-metal or metalloid to those atoms.", "The remaining notes are on the crystal's structure and ground state.", "In our tests on ten oxides and oxychlorides of divalent Cu, the gap in r²SCAN with a U missed measured ones by 0.4 eV on average, and was from 1.0 too narrow to 0.4 too wide.", "r²SCAN+U can choose the wrong magnetic order, or give one to a crystal that really has none."], "structure": {"cell": {"a": 5.067, "b": 14.1, "c": 9.364, "beta": 100.24}, "sites": [["Rb", "4e", 0.2125, 0.1734, 0.2864], ["Cu", "4e", 0.2389, 0.0417, 0.9512], ["Al", "4e", 0.247, 0.6298, 0.8897], ["P", "4e", 0.2747, 0.6718, 0.5496], ["P", "4e", 0.2783, 0.0122, 0.6643], ["O", "4e", 0.0085, 0.0503, 0.6965], ["O", "4e", 0.0959, 0.5857, 0.485], ["O", "4e", 0.1596, 0.7418, 0.9594], ["O", "4e", 0.2298, 0.5782, 0.075], ["O", "4e", 0.2522, 0.688, 0.7082], ["O", "4e", 0.4103, 0.0906, 0.5868], ["O", "4e", 0.4329, 0.1594, 0.9695], ["O", "4e", 0.4516, 0.5101, 0.3128]], "relaxed_in": "r²SCAN+U (U = 3 eV on Cu)", "starting_structure": "a calculated one from the Materials Project"}, "values": {"mean_charges_e": {"Rb": 0.9, "Cu": 1.3, "Al": 2.61, "P": 3.89, "O": -1.57}, "charges_of_unlike_sites_e": {"O1": -1.63, "O2": -1.46, "O3": -1.63, "O4": -1.62, "O5": -1.62, "O6": -1.64, "O7": -1.49, "O8": -1.49}, "mean_basin_volumes_Å3": {"Rb": 25.4, "Cu": 9.4, "Al": 3.4, "P": 2.7, "O": 15.1}}, "ground_state": {"method": "r²SCAN+U", "program": "our DFT code", "energy_above_hull_meV_per_atom": 0, "magnetic_order": "antiferromagnetic"}, "run_times": {"this_property": ["Our DFT code, r²SCAN+U single point with Bader charges (52 atoms, 64 k-points, spin-polarised): 3.5 min on 16 vCPUs (AMD EPYC)."]}}